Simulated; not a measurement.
{"formula": "Ta3SBr7", "space_group": "Cm", "property": "Pockels effect", "method": {"name": "r²SCAN perturbation theory for χ⁽²⁾, the Raman tensors and the Born charges, and r²SCAN+rVV10 finite displacements for the vibrations at Γ, in a clamped cell at 0 K and at low optical frequency", "program": "The DFT code, with our own scripts for combining those by Veithen, Gonze and Ghosez's formula", "known_error": "In our tests on three crystals whose gaps in r²SCAN are under 1.5 eV, CdSe's r was 0.9 times the measured one, GaAs's 1.4 times, and CuCl's had the wrong sign."}, "notes": ["r is in Voigt's notation, with x along a, y along b and z normal to both. Symmetry gives the entries that aren't listed, and all change sign in the inverted crystal.", "Each largest value is over all polarisations of the light and directions of the field. The field's sense, which isn't given, is the one that makes r positive, and its parts' signs follow that.", "A field E changes the refractive index n by −n³rE/2.", "The electrons' and the ions' parts are given for the six largest entries only.", "The values leave out spin–orbit coupling."], "caution": "The crystal's structure or ground state is in some doubt; see the notes after the results.", "values": {"largest_r_pm_per_V": 13.5, "largest_n3r_pm_per_V": 128, "largest_n3r_over_the_permittivity_along_the_field_pm_per_V": 27.0, "of_the_largest_r": {"light_polarised": "at θ = 2° from z and φ = 180° from x", "field": "at θ = 7° from z and φ = 180° from x", "electrons_part_pm_per_V": 13.4, "ions_part_pm_per_V": 0.18, "clamped_permittivity_along_the_field": 4.78, "vibrations_that_give_most": [{"frequency_cm-1": 249, "part_pm_per_V": -0.66, "kinetic_energy": "71% on Br and 28% on Ta"}, {"frequency_cm-1": 136, "part_pm_per_V": 0.54, "kinetic_energy": "93% on Br"}, {"frequency_cm-1": 141, "part_pm_per_V": -0.25, "kinetic_energy": "78% on Br and 21% on Ta"}]}, "r_pm_per_V": {"r33": -13.4, "r51": 2.84, "r13": 2.01, "r31": 1.79, "r11": 1.43, "r42": 1.24, "r23": 0.87, "r53": 0.76, "r62": -0.12, "r21": -0.05}, "electrons_parts_pm_per_V": {"r33": -13.3, "r51": 1.76, "r13": 1.18, "r31": 1.24, "r11": 1.0, "r42": -0.06}, "ions_parts_pm_per_V": {"r33": -0.12, "r51": 1.07, "r13": 0.84, "r31": 0.55, "r11": 0.43, "r42": 1.29}, "refractive_indices_for_light_polarised": {"along z": 2.112, "along a": 2.586, "along b": 2.596}}, "structure": {"cell": {"a": 12.271, "b": 7.081, "c": 8.775, "beta": 133.88}, "sites": [["Ta", "2a", 0, 0, 0], ["Ta", "4b", 0.2015, 0.2007, 0.0014], ["S", "2a", -0.0016, 0, 0.7253], ["Br", "2a", 0.4367, 0, 0.2709], ["Br", "2a", 0.5209, 0, 0.7766], ["Br", "2a", 0.91, 0, 0.2203], ["Br", "4b", 0.1819, 0.2534, 0.2686], ["Br", "4b", 0.2736, 0.2463, 0.7758]], "relaxed_in": "r²SCAN+rVV10", "starting_structure": "a calculated one from the Materials Project"}, "ground_state": {"method": "r²SCAN+rVV10", "program": "dft", "energy_above_hull_meV_per_atom": 0, "magnetic_order": "none"}, "notes_on_the_results": {"notes": ["The electrons' response keeps r²SCAN's own gap, which is about 1.1 eV on its k-mesh, though a mesh can miss the band edges. The cell is clamped, as above its acoustic resonances, so the part that a piezoelectric strain adds is left out.", "The product n³r is largest for about the same light and field as r.", "The ratio of n³r to the clamped permittivity along the field is largest for about the same light and field as r.", "The remaining notes are on the crystal's structure and ground state.", "At its size, the gap in r²SCAN+rVV10 is typically 20 to 40% too narrow, by our tests, and can be under half the real one."]}, "run_times": {"this_property": ["r²SCAN DFPT Raman tensors and χ⁽²⁾ with their ground state (11 atoms, 48 k-points, 100-point k-mesh for the density and further k-points of its own for the field's response): 1.9 min on 16 vCPUs (AMD EPYC).", "r²SCAN+rVV10 finite-difference Γ-point phonons with their ground state (11 atoms, 100 k-points): 2.9 min on 16 vCPUs (AMD EPYC).", "r²SCAN DFPT permittivity and Born charges with their ground state (11 atoms, 100 k-points, further k-points of its own for the field's response): 23 s on 16 vCPUs (AMD EPYC).", "Together these used 84 vCPU-minutes."]}}